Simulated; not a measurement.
{"reaction": "Lu(NEtMe)3 → LuH(NEtMe)2 + MeN=CHMe", "what": "β-Hydride elimination from NEtMe in tris(ethylmethylamido)lutetium, in the gas", "ligands": {"NEtMe": "ethylmethylamido"}, "about": "Each species is calculated as one uncharged molecule in vacuum, in its lowest form found, whatever its form in a real solid, liquid or vapour. Molecules are chosen to fill series, and some have never been made.", "series": ["β-Hydride elimination from NEtMe in M(NEtMe)3, in the gas", "β-Hydride elimination from X in LuX3, in the gas"], "method": {"program": "The DFT code, in Gaussian basis sets, with all electrons and scalar relativity (X2C).", "structures": "Shapes, conformers and spins were searched with the learned potential OrbMol-v2. The lowest few of each spin were then relaxed in PBE0-D3(BJ), which also gave the harmonic vibrations. That used x2c-TZVPPall on C and H, and the energies' basis on other atoms.", "energies": "Single points on those structures, each with a search for lower electronic states, in x2c-TZVPPall (quadruple zeta from K on) with added diffuse functions, and with no counterpoise correction. Open shells are unrestricted, and so is a singlet where that lowers it. Each species has the spin that is lowest in ωB97M-V, which is the main method. ωB97M(2) is a double hybrid.", "CCSD(T)": "On restricted Hartree–Fock orbitals, in x2c-TZVPPall, plus MP2's change on going to x2c-QZVPPall with added diffuse functions. Hf to Hg instead have cc-pwCVTZ-PP and cc-pwCVQZ-PP, with core potentials. The valence is correlated, with any shells just under it, and the rest is frozen. It isn't extrapolated to a complete basis.", "thermal_terms": "An ideal gas at 1 bar, of rigid rotors with PBE0-D3(BJ)'s unscaled harmonic vibrations. The entropy of modes under about 100 cm⁻¹ is damped by Grimme's formula. Only one conformer counts, so entropies and free energies of floppy molecules are rough. All the methods share these terms, and the spin–orbit shift.", "charges_and_bond_orders": "Intrinsic charges and spin populations come from the DFT code's own form of intrinsic atomic orbitals, and bond orders are Wiberg–Mayer indices in similar orbitals.", "spin_orbit_coupling": "Its shift is that of self-consistent two-component PBE0, in a triple-zeta basis with spin–orbit core potentials on heavy atoms. A light degenerate radical has its first-order lowering instead, and a free F, Cl or Br atom has its hydride's shift plus that lowering (an atom's from the DFT code's built-in PBE atom)."}, "check_against_measurements": "This kind of step is unchecked, as the check had no such case. On 16 measured enthalpies of reductive elimination (of H2, CH4, SiH4 or a halogen, mostly from groups 13 and 14), ωB97M-V is off by a mean of 11 kJ/mol (3.7%), and passes the marks that were set beforehand.", "check_of_the_search": "Of 139 random reactions that were searched again, with 2.5 times the effort and other random starts, 0 of 263 species and 2 of 32 saddles came out over 4 kJ/mol lower. The largest fall in a barrier was 41 kJ/mol (13%). The reaction enthalpies moved by a mean of 0.1 kJ/mol (0.04%). That leaves out 1 whose repeat hadn't ended.", "products_less_reactants": {"enthalpy_at_298_K_kJ_per_mol": {"ωB97M-V": 173.1, "PBE0-D3(BJ)": 183.0, "r²SCAN-D4": 184.6, "ωB97M(2)": 179.1, "CCSD(T)": 177.7}, "agreement": "The 5 values agree on its sign. They span 11 kJ/mol, or 7% of ωB97M-V's.", "its_parts_kJ_per_mol": {"ωB97M-V electronic energy": 190.4, "spin–orbit shift": -0.1, "PBE0-D3(BJ) zero-point energy": -17.8, "heating to 298 K": 0.6}, "PBE0-D3(BJ)_entropy_at_298_K_J_per_mol_K": 197, "ωB97M-V_Gibbs_energy_at_1_bar_kJ_per_mol": {"298 K": 114, "500 K": 71, "700 K": 28}, "D3(BJ)_dispersion's_part_of_PBE0's_value_kJ_per_mol": 24.1}, "barrier": {"path": "One step, in the reactant's spin, in which a hydrogen moves from the ligand's β carbon to the centre, through a four-membered ring. No other mechanism was searched, and one may be faster.", "search": "It's the lowest found in 48 tries with the learned potential OrbMol-v2, refined in PBE0-D3(BJ). It was followed downhill to both sides in PBE0-D3(BJ) too.", "check_against_measurements": "This reaction counts as unchecked, as the check had too few cases like it. A check on 9 measured activation energies (of β-hydride elimination from alkyls of B, Al and Ga, and of the decay of SiH4, Si2H6 and GeH4) missed its marks, as only 5 gave a saddle in PBE0. With ωB97M-V added for such saddles, 9 of the same cases give one, and ωB97M-V is off by a mean of 10 kJ/mol (6.3%), and most on Si2H6, whose saddle lies under its products. Its changes between like molecules are 83% off, and too few are clear for a verdict.", "notes": ["In enthalpy the saddle lies below the separate products, so parting those takes more than this barrier."], "from_the_separate_reactants_to_the_saddle_without_tunnelling": {"enthalpy_at_298_K_kJ_per_mol": {"ωB97M-V": 80.3, "PBE0-D3(BJ)": 85.4, "r²SCAN-D4": 75.9, "ωB97M(2)": 83.7, "CCSD(T)": 84.3}, "agreement": "The 5 values agree on its sign. They span 10 kJ/mol, or 12% of ωB97M-V's.", "its_parts_kJ_per_mol": {"ωB97M-V electronic energy": 95.7, "spin–orbit shift": 0.4, "PBE0-D3(BJ) zero-point energy": -15.0, "heating to 298 K": -0.8}, "PBE0-D3(BJ)_entropy_at_298_K_J_per_mol_K": 2, "ωB97M-V_Gibbs_energy_at_1_bar_kJ_per_mol": {"298 K": 80, "500 K": 79, "700 K": 78}, "D3(BJ)_dispersion's_part_of_PBE0's_value_kJ_per_mol": 0.1}, "saddle_in_PBE0-D3(BJ)": {"imaginary_wavenumber_cm⁻¹": 306, "breaking": [{"bond": "C–H", "length_Å": 2.048, "order": 0.19}, {"bond": "Lu–N", "length_Å": 2.304, "order": 0.48}], "forming": [{"bond": "Lu–H", "length_Å": 2.038, "order": 0.54}], "moving_hydrogen's_intrinsic_charge_e": -0.35, "centre's_intrinsic_charge_e": 1.03, "atoms_Å": "Lu 0.000 0.000 0.000; C -1.324 -3.290 0.082; C -1.889 -2.495 -1.077; N -1.408 -1.142 -1.090; C -1.980 -0.378 -2.167; H -0.232 -3.314 0.050; H -1.614 -2.845 1.038; H -1.689 -4.319 0.067; H -2.992 -2.512 -1.021; H -1.639 -3.008 -2.023; H -1.573 0.646 -2.188; H -3.077 -0.280 -2.090; H -1.769 -0.811 -3.158; C 2.417 -1.228 -1.029; C 2.517 -1.619 0.437; N 1.412 -1.072 1.174; C 1.433 -1.446 2.557; H 1.509 -1.644 -1.490; H 3.257 -1.599 -1.616; H 2.417 -0.134 -1.151; H 2.546 -2.722 0.509; H 3.486 -1.271 0.837; H 2.347 -1.105 3.074; H 0.583 -1.011 3.093; H 1.381 -2.538 2.702; C 1.012 2.575 1.545; C -0.304 2.521 0.843; N -1.185 1.615 1.138; C -2.547 1.822 0.683; H 0.870 3.146 2.470; H 1.374 1.583 1.828; H 1.761 3.071 0.933; H -0.609 3.426 0.312; H 0.567 1.764 -0.848; H -3.200 1.929 1.553; H -2.647 2.718 0.060; H -2.902 0.956 0.120"}}, "rates": {"method": "Transition-state theory for this one path, with no tunnelling or recrossing. It's capped where the step or its reverse would outrun the collisions of hard spheres 5 Å across. It's the forward rate alone, in the high-pressure limit, so a small molecule at a reactor's pressure can be far slower, and a surface far faster. The rates aren't checked against measurements, and an error of 10 kJ/mol changes one 8-fold at 300 °C. The methods share their entropies, whose error can be tenfold too, and isn't in the spread.", "200 °C": {"log10_of_the_rate_per_s": {"ωB97M-V": 1.2, "PBE0-D3(BJ)": 0.1, "r²SCAN-D4": 0.0, "ωB97M(2)": 0.6, "CCSD(T)": 0.7}, "spread_across_methods_in_powers_of_ten": 1.3, "in_ωB97M-V": {"set_by": "the products' parting", "ΔH_kJ_per_mol": 172, "log10_of_the_prefactor_of_exp(−ΔH/RT)_per_s": 20.2}}, "300 °C": {"log10_of_the_rate_per_s": {"ωB97M-V": 4.6, "PBE0-D3(BJ)": 3.7, "r²SCAN-D4": 3.6, "ωB97M(2)": 4.1, "CCSD(T)": 4.2}, "spread_across_methods_in_powers_of_ten": 1.0, "in_ωB97M-V": {"set_by": "the products' parting", "ΔH_kJ_per_mol": 172, "log10_of_the_prefactor_of_exp(−ΔH/RT)_per_s": 20.3}}, "400 °C": {"log10_of_the_rate_per_s": {"ωB97M-V": 7.0, "PBE0-D3(BJ)": 6.3, "r²SCAN-D4": 6.2, "ωB97M(2)": 6.6, "CCSD(T)": 6.7}, "spread_across_methods_in_powers_of_ten": 0.9, "in_ωB97M-V": {"set_by": "the products' parting", "ΔH_kJ_per_mol": 171, "log10_of_the_prefactor_of_exp(−ΔH/RT)_per_s": 20.3}}}, "species": [{"species": "Lu(NEtMe)3", "name": "tris(ethylmethylamido)lutetium", "formula": "C9H24LuN3", "spin": "singlet", "starts_relaxed": {"by the learned potential": 48, "by DFT, until clearly higher": 2}, "in_PBE0-D3(BJ)": {"bonds_to_the_centre": [{"ligand": "NEtMe", "count": 3, "distances_Å": {"Lu–N": 2.116}, "bond_order": 0.9, "relaxed_force_constant_N_per_m": 232, "ligand's_intrinsic_charge_e": -0.37}], "angles_degrees": {"N–Lu–N": [110]}, "centre's_charge_e": {"intrinsic": 1.12, "Bader": 2.04}, "dipole_moment_D": 3.25, "highest_filled_level_eV": -5.29, "orbital_gap_eV": 4.16, "zero_point_energy_kJ_per_mol": 857.0, "entropy_at_298_K_J_per_mol_K": 604, "strongest_harmonic_infrared_bands_[cm⁻¹,km/mol]": [[1203, 220], [1247, 230], [2924, 279], [2938, 874], [2970, 174]], "atoms_Å": "Lu 0.000 0.000 0.000; C -1.566 0.733 -2.530; C -2.040 -0.675 -2.211; N -1.294 -1.243 -1.122; C -1.617 -2.626 -0.908; H -1.689 1.406 -1.672; H -0.509 0.726 -2.833; H -2.122 1.174 -3.358; H -1.939 -1.294 -3.120; H -3.123 -0.645 -1.995; H -1.022 -3.037 -0.088; H -1.425 -3.244 -1.801; H -2.677 -2.776 -0.646; C 2.238 -2.012 -0.599; C 2.024 -2.149 0.899; N 1.101 -1.160 1.386; C 1.005 -1.170 2.820; H 1.302 -2.146 -1.156; H 2.940 -2.754 -0.980; H 2.663 -1.027 -0.840; H 1.678 -3.175 1.117; H 3.001 -2.053 1.405; H 1.978 -0.981 3.306; H 0.310 -0.399 3.164; H 0.641 -2.133 3.212; C 1.059 2.489 1.440; C -0.429 2.504 1.747; N -1.122 1.478 1.017; C -2.548 1.574 1.169; H 1.595 3.268 1.985; H 1.521 1.534 1.718; H 1.235 2.678 0.372; H -0.569 2.397 2.838; H -0.831 3.501 1.496; H -2.869 1.458 2.217; H -2.940 2.546 0.827; H -3.050 0.793 0.592"}}, {"species": "LuH(NEtMe)2", "name": "bis(ethylmethylamido)hydridolutetium", "formula": "C6H17LuN2", "spin": "singlet", "starts_relaxed": {"by the learned potential": 32, "by DFT, until clearly higher": 3}, "in_PBE0-D3(BJ)": {"bonds_to_the_centre": [{"ligand": "H", "count": 1, "distances_Å": {"Lu–H": 1.972}, "bond_order": 0.79, "relaxed_force_constant_N_per_m": 121, "ligand's_intrinsic_charge_e": -0.41}, {"ligand": "NEtMe", "count": 2, "distances_Å": {"Lu–N": 2.099}, "bond_order": 0.94, "relaxed_force_constant_N_per_m": 253, "ligand's_intrinsic_charge_e": -0.37}], "angles_degrees": {"H–Lu–N": [117], "N–Lu–N": [126]}, "centre's_charge_e": {"intrinsic": 1.15, "Bader": 2.01}, "dipole_moment_D": 1.74, "highest_filled_level_eV": -5.81, "orbital_gap_eV": 4.49, "zero_point_energy_kJ_per_mol": 586.4, "entropy_at_298_K_J_per_mol_K": 507, "strongest_harmonic_infrared_bands_[cm⁻¹,km/mol]": [[176, 172], [566, 162], [1442, 366], [2947, 245], [2959, 142]], "atoms_Å": "Lu 0.000 0.000 0.000; H -0.599 1.862 -0.244; C 0.748 -3.053 1.679; C 0.211 -2.002 2.626; N -0.089 -0.770 1.950; C -0.598 0.231 2.860; H 1.671 -2.714 1.200; H 0.971 -3.982 2.206; H 0.020 -3.284 0.896; H -0.688 -2.394 3.129; H 0.945 -1.831 3.431; H -0.823 1.170 2.329; H -1.530 -0.083 3.352; H 0.120 0.483 3.654; C -0.406 -0.454 -3.914; C 0.597 -0.108 -2.821; N 0.640 -1.031 -1.705; C 1.148 -2.328 -2.063; H -0.410 0.314 -4.691; H -0.165 -1.406 -4.390; H -1.415 -0.528 -3.502; H 0.341 0.900 -2.441; H 1.597 -0.001 -3.272; H 0.496 -2.869 -2.761; H 2.138 -2.259 -2.540; H 1.256 -2.955 -1.177"}}, {"species": "MeN=CHMe", "name": "N-methylethanimine", "formula": "C3H7N", "smiles": "CC=NC", "spin": "singlet"}], "run_times": ["search over shapes, conformers and spins, with the learned potential OrbMol-v2, 3 runs (11 to 37 atoms): 27 to 494 s each on 4 vCPUs (AMD EPYC).", "PBE0-D3(BJ) relaxations and vibrations, in the DFT code, 2 runs (26 to 37 atoms): 552 to 714 s each on 16 vCPUs (AMD EPYC).", "single points in four functionals, with PBE0's charges and bond orders, in the DFT code, 3 runs (26 to 37 atoms): 176 to 349 s each on 16 vCPUs (AMD EPYC).", "PBE0-D3(BJ) relaxations and vibrations, in the DFT code (11 atoms): 15 s on 4 vCPUs (AMD EPYC).", "single points in four functionals, with PBE0's charges and bond orders, in the DFT code (11 atoms): 34 s on 4 vCPUs (AMD EPYC).", "PBE0 single points without and with spin–orbit coupling, in the DFT code, 2 runs (37 atoms): 50 to 51 s each on 16 vCPUs (AMD EPYC).", "CCSD(T) in a triple-zeta basis, and MP2 in a quadruple-zeta one, in the DFT code, 3 runs (26 to 37 atoms): 41 to 111 s each on one H200.", "PBE0 single points without and with spin–orbit coupling, in the DFT code (26 atoms): 55 s on 8 vCPUs (AMD EPYC).", "PBE0 single points without and with spin–orbit coupling, in the DFT code (11 atoms): 4 s on 4 vCPUs (AMD EPYC).", "CCSD(T) in a triple-zeta basis, and MP2 in a quadruple-zeta one, in the DFT code (11 atoms): 12 s on 8 vCPUs (AMD EPYC).", "search for the saddle point, with the learned potential OrbMol-v2 (37 atoms): 1,546 s on 4 vCPUs (AMD EPYC).", "PBE0-D3(BJ) saddle search and vibrations, in the DFT code (37 atoms): 1,775 s on 16 vCPUs (AMD EPYC)."]}